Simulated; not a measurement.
{"formula": "ScRh4In3", "space_group": "I4/mmm", "property": "plasma frequency and Fermi velocity", "method": {"name": "r²SCAN", "program": "The DFT code and BoltzTraP2 26.3.1", "known_error": "In our tests on 28 metals, its plasma frequencies missed the measured ones by 13% in the median and were mostly too high, most of all in the magnets Fe and FeSn, at 1.7 and 2.6 times the measured."}, "notes": ["BoltzTraP2 interpolated the bands from 957 irreducible k-points. The sums over the Fermi surface are at 300 K, without spin–orbit coupling. The plasma frequency is Drude's, unscreened. All electrons are taken to have one mean free path λ, which isn't calculated. Correlations that make electrons heavier are left out."], "values": {"plasma_frequency_eV": 3.93, "rms_fermi_velocity_1e5_m_per_s": 5.13, "resistivity_times_mean_free_path_1e-16_ohm_m2": 18.6, "lowest_plasma_frequency_eV": 3.12, "highest_plasma_frequency_eV": 4.28, "resistivity_times_mean_free_path_along_best_axis_1e-16_ohm_m2": 15.4, "resistivity_times_mean_free_path_along_worst_axis_1e-16_ohm_m2": 31.7}, "structure": {"cell": {"a": 4.53, "c": 12.785}, "sites": [["Sc", "2a", 0, 0, 0], ["Rh", "8g", 0, 0.5, 0.1258], ["In", "2b", 0, 0, 0.5], ["In", "4e", 0, 0, 0.2495]], "relaxed_in": "r²SCAN", "starting_structure": "a calculated one from the Alexandria database"}, "ground_state": {"method": "r²SCAN", "program": "dft", "energy_above_hull_meV_per_atom": 0, "magnetic_order": "none"}, "notes_on_the_results": {"notes": ["The plasma frequency is 4.28 eV in the ab plane and 3.12 along c, with a root mean square of 3.93. On their own k-mesh, these sums have 0.37 states per eV and atom at the Fermi level.", "The resistivity times λ is 15.4 × 10⁻¹⁶ Ω m² in the ab plane and 31.7 along c, with a harmonic mean of 18.6."]}, "run_times": {"this_property": ["r²SCAN single point with band energies, 2 runs (8 atoms, 400 k-points): 13 s (bands at 65 k-points) and 19 s (bands at 153 k-points) on 4 vCPUs (AMD EPYC).", "r²SCAN single point with band energies, 5 runs (8 atoms, 400 k-points): from 9 s (bands at 338 k-points) to 17 s (bands at 957 k-points) on 16 vCPUs (AMD EPYC), summing to 66 s.", "BoltzTraP2, band interpolation and Boltzmann transport, 4 runs (8 atoms, 6 bands): from 10 s (153 irreducible k-points) to 17 s (957 irreducible k-points) on 4 vCPUs (AMD EPYC), summing to 50 s.", "Together these used 23 vCPU-minutes."]}}